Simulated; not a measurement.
{"formula": "CsGeBr3", "space_group": "R3m", "property": "the band gap in LAK, TASK, mTASK or HLE17, semilocal stand-ins for a hybrid", "method": {"name": "a meta-GGA made for gaps, starting from the crystal as relaxed in r²SCAN+rVV10", "program": "VASP 6.6.1", "settings": {"functional": "mTASK"}, "run_in": "mTASK", "in_general": "Each meta-GGA is self-consistent on the ground state's structure and magnetic order, without spin–orbit coupling. Against measured gaps, our mean signed errors for s–p semiconductors and for insulators over 4.5 eV were: TASK +0.1 and −0.5 eV, mTASK +0.4 and +0.5, LAK −0.2 and −2.4, HLE17 −0.3 and −1.7, and r²SCAN −0.6 and −2.5. All were low for oxides with empty d shells, and TASK averaged −0.7 in oxides and fluorides. VASP gives the levels, and our own scripts find the band edges. Any check in GPAW calls Libxc through a wrapper of our own for LAK and HLE17, and makes some of its PAW files afresh."}, "structure": {"cell": {"a": 7.827, "c": 9.849}, "sites": [["Cs", "3a", 0, 0, 0], ["Ge", "3a", 0, 0, 0.4767], ["Br", "9b", 0.1606, 0.8394, 0.3423]], "relaxed_in": "r²SCAN+rVV10", "starting_structure": "a calculated one from the Materials Project"}, "values": {"band_gap_in_mTASK_in_eV": 1.83, "excess_of_the_least_direct_gap_over_the_band_gap_in_mTASK_in_eV": 0}, "notes_on_the_results": {"notes": ["Band gap in mTASK, by VASP, on the structure that r²SCAN+rVV10 gave: 1.83 eV, direct, at the zone-boundary point k = (0, 0, 1.5). Here k is in the reciprocal axes of the conventional cell.", "Band gap in r²SCAN+rVV10 itself, by our DFT code in the ground state: 1.20 eV, direct, at the zone-boundary point k = (0, 0, 1.5)."]}, "run_times": {"this_calculation": ["VASP, mTASK ground state and band-edge search (5 atoms, 54 k-points): 95 s on 16 vCPUs (AMD EPYC)."]}}